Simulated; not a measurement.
{"formula": "Ti2AlN", "space_group": "R3m", "property": "surface energy and work function", "of": {"face": "(0 0 0 1)", "terminations": ["Al, with Ti at 2.27 Å and N at 3.46 Å beneath it as cut", "Ti, with N at 1.16 Å beneath it as cut"]}, "method": {"name": "r²SCAN on a slab", "program": "dft", "known_error": "In our r²SCAN tests, work functions were 0.2 eV too low on average and up to 0.7 (37 faces of 16 crystals), and five elements' mean surface energies within 21% of measurement; compounds' are untested."}, "notes": ["The surface stress is rough: in our test on one face of a metal, it went from 0.8 to 1.9 N/m with the mesh and the thickness.", "The cut breaks 39.3 Ti–Al (2.82 Å) bonds per nm², for the two new faces together.", "The slab's two sides differ, so its energy and stress are their means, and any pair of numbers is in the order of the terminations.", "The slab is bare and stoichiometric. A learned potential (PET-OMat) chose its cut and starting positions, from which r²SCAN relaxed it, with its middle held. A reconstruction may have been missed, and no other thickness was tried."], "caution": "The crystal's structure or ground state is in some doubt; see the notes after the results.", "values": {"mean_surface_energy_J_per_m2": 2.37, "work_function_eV": [4.03, 4.81], "mean_tensile_surface_stress_averaged_over_directions_N_per_m": 1.7, "outer_atoms_move_out_from_slab_middle_A": [{"Al": 0.0}, {"Ti": -0.03}]}, "structure": {"cell": {"a": 2.968, "c": 20.575}, "sites": [["Ti", "3a", 0, 0, 0], ["Ti", "3a", 0, 0, 0.2196], ["Al", "3a", 0, 0, 0.4425], ["N", "3a", 0, 0, 0.6105]], "relaxed_in": "r²SCAN", "starting_structure": "a calculated one from the Alexandria database", "slab": {"atoms": 8, "thickness_A": 13.7, "surface_cell": {"a": 2.97, "b": 2.97, "gamma": 120.0}}}, "ground_state": {"method": "r²SCAN", "program": "dft", "energy_above_hull_meV_per_atom": 25, "magnetic_order": "none"}, "notes_on_the_results": {"notes": ["Another cut of this face gives 2.26 J/m², as the mean of its two sides.", "The remaining notes are on the crystal's structure and ground state.", "The crystal lies 25 meV per atom above another structure of this formula, one from the Materials Project in space group P6_3/mmc."]}, "run_times": {"this_property": ["The learned potential PET-OMat, first guess at the structure, which DFT may not use (4 atoms): 9 s on 4 vCPUs (AMD EPYC).", "The learned potential PET-OMat, screening and relaxations of candidate slabs, 4 runs (at most 112 atoms): from 31 s (1 face) to 2.1 min (13 faces) on 16 vCPUs, summing to 4.1 min.", "r²SCAN relaxation in a fixed cell, 3 runs (24 atoms, 78 k-points, cell with vacuum): from 52 s (5 steps) to 80 s (4 steps) on 16 vCPUs (AMD EPYC), summing to 3.4 min.", "r²SCAN relaxation in a fixed cell, 2 runs (8 atoms, 169 k-points, cell with vacuum, 4 steps): 13 s each on 4 vCPUs (AMD EPYC).", "r²SCAN single point, 3 runs (24 atoms, 152 k-points, cell with vacuum): 53 to 98 s each on 16 vCPUs (AMD EPYC), summing to 3.8 min.", "r²SCAN single point, 5 runs: from 22 s (8 atoms, 361 k-points, cell with vacuum) to 77 s (4 atoms, 3,952 k-points) on 4 vCPUs (AMD EPYC), summing to 4.0 min.", "Together these used 3.3 vCPU-hours.", "These runs were for 5 cuts of its faces together."]}}